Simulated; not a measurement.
{"formula": "CaZrO3", "space_group": "Cmcm", "property": "Seebeck coefficient against doping and temperature", "of": {"carriers": "holes"}, "method": {"name": "Boltzmann equation at a constant relaxation time, on HSE06's bands with spin–orbit coupling", "program": "The DFT code and BoltzTraP2 26.3.1", "known_error": "In our only tests with gaps over 1 eV in r²SCAN, on three oxides and TiCoSb, whose gaps reach 2.2 eV, it fell short of all 14 measured coefficients, typically by a third. Our tests had bands that were fitted to HSE06's levels at fewer k-points. Our checks add no k-points between the lines that a note describes, so a value can occasionally be off by several times what they show, above all where many bands cross near an edge, as in a supercell."}, "notes": ["Each mass is that of one parabolic band with as many holes and the same conductivity or Seebeck coefficient.", "The values without an axis are for grains of all orientations side by side.", "While one sign of carrier conducts, the coefficient depends on how the relaxation time changes with energy, and not on its length. The second set of values has scattering in proportion to the density of states, which in doped crystals missed measurements by more, nearly always falling short, and sometimes had the wrong sign.", "Doping only moves the Fermi level in the static crystal's bands, which is crude at 10²¹ per cm³. Phonon drag and polarons are left out, and whether the crystal can be so doped or so heated isn't calculated.", "The remaining notes are on the crystal's structure and ground state.", "The gap in r²SCAN is typically 20 to 30% too narrow, by our tests."], "caution": "Some of these results are doubtful; see the notes after them.", "values": {"net_doping_per_cm3": [1e+18, 1e+19, 1e+20, 1e+21], "seebeck_coefficient_microvolt_per_K": {"300 K": [689, 492, 304, 160], "600 K": [829, 631, 434, 246], "900 K": [884, 686, 488, 292]}, "seebeck_coefficient_with_scattering_by_density_of_states_microvolt_per_K": {"300 K": [560, 363, 177, 43], "600 K": [708, 510, 314, 136], "900 K": [791, 593, 396, 207]}, "seebeck_coefficient_by_axis_microvolt_per_K": {"a": {"300 K": [673, 476, 289, 158], "600 K": [824, 626, 429, 244], "900 K": [883, 684, 486, 292]}, "b": {"300 K": [729, 531, 338, 172], "600 K": [837, 639, 441, 248], "900 K": [882, 684, 485, 289]}, "c": {"300 K": [666, 468, 282, 141], "600 K": [822, 624, 427, 244], "900 K": [892, 693, 495, null]}}, "conductivity_over_relaxation_time_1e18_per_ohm_m_s": {"300 K": [0.014, 0.14, 1.4, 11], "600 K": [0.0085, 0.085, 0.84, 7.8], "900 K": [0.0063, 0.063, 0.63, 6.0]}, "conductivity_over_relaxation_time_by_axis_1e18_per_ohm_m_s": {"a": {"300 K": [0.02, 0.2, 1.9, 14], "600 K": [0.011, 0.11, 1.1, 9.9], "900 K": [0.0081, 0.081, 0.8, 7.7]}, "b": {"300 K": [0.014, 0.14, 1.4, 13], "600 K": [0.0098, 0.098, 0.97, 9.2], "900 K": [0.0074, 0.073, 0.73, 7.0]}, "c": {"300 K": [0.009, 0.089, 0.83, 6.0], "600 K": [0.0047, 0.047, 0.46, 4.1], "900 K": [0.0035, 0.035, 0.35, null]}}, "fermi_level_below_the_valence_band_top_eV": {"300 K": [-0.13, -0.07, -0.01, 0.07], "600 K": [-0.35, -0.23, -0.11, 0.01], "900 K": [-0.6, -0.43, -0.25, -0.06]}, "conductivity_mass_in_electron_masses": {"300 K": [2.0, 2.0, 2.1, 2.6], "600 K": [3.3, 3.3, 3.3, 3.6], "900 K": [4.5, 4.5, 4.5, 4.7]}, "seebeck_mass_in_electron_masses": {"300 K": [4.6, 4.6, 4.9, 6.7], "600 K": [6.7, 6.7, 6.8, 7.1], "900 K": [6.9, 6.9, 6.9, 6.9]}, "highest_power_factor_over_relaxation_time_1e10_W_per_m_K2_s": {"300 K": 28, "600 K": 47, "900 K": 51}, "doping_at_that_power_factor_per_cm3": {"300 K": 1e+21, "600 K": 1e+21, "900 K": 1e+21}, "seebeck_coefficient_at_that_power_factor_microvolt_per_K": {"300 K": 160, "600 K": 246, "900 K": 292}, "gap_of_these_bands_eV": 5.2}, "structure": {"cell": {"a": 8.02, "b": 8.078, "c": 8.085}, "sites": [["Ca", "4c", 0, 0.0106, 0.25], ["Ca", "4c", 0, 0.4812, 0.25], ["Zr", "8d", 0.25, 0.25, 0], ["O", "8e", 0.1838, 0, 0], ["O", "8f", 0, 0.3112, 0.5529], ["O", "8g", 0.1878, 0.2582, 0.25]], "relaxed_in": "r²SCAN", "starting_structure": "a guess, made by putting other elements into another crystal's structure, and relaxing or resizing it with learned potentials"}, "ground_state": {"method": "r²SCAN", "program": "dft", "energy_above_hull_meV_per_atom": 35, "magnetic_order": "none"}, "notes_on_the_results": {"notes": ["HSE06's levels were calculated at every k-point. A rough fit to them, from r²SCAN's bands, served only to choose the first of those k-points.", "The bands have a gap of 5.20 eV, against a gap of 4.16 eV in r²SCAN with spin–orbit coupling.", "Within 0.3 eV of their top, the valence bands have maxima at Γ (one valley), at Γ (one valley, 0.03 eV lower), at Γ (one valley, 0.09 eV lower), at Γ (one valley, shared by 2 bands, 0.10 eV lower) and further off at other points. Valleys with a barrier of under 15 meV between them count as one. Where two bands cross, the interpolation can make the crossing look like a valley.", "The sums count the calculated bands' states within 1.2 eV of the band edges, with BoltzTraP2's limit on the Fermi function's argument (fd._FD_XMAX) set to 60. For the second set, our script finds the mean squared velocity at each energy in bins of 0.005 meV, on up to eight randomly shifted k-meshes.", "BoltzTraP2 interpolated the bands from 511 k-points that symmetry leaves distinct, and misses further points near the edges by about 2 meV. The crystal's lattice planes lie up to 8.1 Å apart, so each k-point near a band edge was put on a line of 12 across the zone, at right angles to those planes. As a check, the sums were repeated with lines of half as many, and with a Fourier series that is smoother from one line to the next, each time with other random shifts. That changes the given tables of Seebeck coefficients and conductivities by 5% or less, with a coefficient's size taken as at least 86 μV/K and at most 500. Any that it changes by over 5%, or doesn't give, is null, as is an axis's coefficient wherever its conductivity is. So is any mass or power factor that rests on one, or itself changes by over 10%, or whose best doping isn't settled.", "The highest power factor is sought among the dopings of 10¹⁷ to 10²¹ per cm³ that give the coefficient the carriers' own sign, and leave the Fermi level within 0.5 eV of the gap. At 300, 600 and 900 K it is still rising at one of those limits.", "The remaining notes are on the crystal's structure and ground state.", "The crystal lies 35 meV per atom above another structure of this formula, a measured one (COD 1532747) in space group Pnma."]}, "run_times": {"this_property": ["r²SCAN+SOC single point with band energies, 6 runs (20 atoms, 32 k-points): from 12 s (bands at 7 k-points) to 44 s (bands at 59 k-points) on 16 vCPUs (AMD EPYC), summing to 2.6 min.", "Gaussian-process model of a hybrid's correction to the bands, 3 runs: 2 s each on 4 vCPUs (AMD EPYC), summing to 6 s.", "HSE06+SOC single point with band energies, 3 runs (20 atoms, 16 k-points, light settings): from 89 s (bands at 12 k-points) to 92 s (bands at 9 k-points) on 16 vCPUs, summing to 4.5 min.", "HSE06+SOC single point with band energies, 7 runs (20 atoms, 16 k-points, light settings): from 12 min (bands at 68 k-points) to 34 min (bands at 83 k-points) on 16 vCPUs (Intel Xeon), summing to 2.3 h.", "BoltzTraP2, band interpolation and Boltzmann transport, 3 runs (20 atoms, 21 bands): from 49 s (342 irreducible k-points) to 56 s (511 irreducible k-points) on 4 vCPUs (Intel Xeon), summing to 2.6 min.", "BoltzTraP2, band interpolation and search for valleys (20 atoms, 21 bands, 180 irreducible k-points): 3 s on 4 vCPUs (Intel Xeon).", "Together these used 39 vCPU-hours."]}}